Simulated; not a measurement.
{"material": "amorphous SiO₂/largely crystalline HfO₂ with an oxide layer of 75% Ti and 25% Ta", "family": "dipole layers between amorphous silica and largely crystalline hafnia", "design": {"dopant": "Ti", "codopant": "Ta", "share": 25}, "added_cations_1e14_per_cm2": {"Ta": 1.81, "Ti": 5.44}, "method": "Learned potentials made this structure. NEP89 quenched the two films, and PET-MAD relaxed them, and then, with every mass set to 25 u, melted the middle of the stack at 5000 K, held it at 3200 K for 4.5 ps, cooled it to 1400 K in 9 ps and then to 100 K, and relaxed it. r²SCAN at 500 eV (PAW, Γ point, dipole correction) then relaxed it for up to 12 steps, towards 0.12 eV/Å. Atoms tagged 0 stayed where the potentials put them, and those tagged 2 moved as one body. The undoped stacks' and crystalline oxides' values were calculated beforehand in the DFT code, with the same PAW files. A threshold shift is the vacuum step of a blank, which is the same stack with a layer of HfO₂, less this stack's.", "check_against_measurements": "This method missed its check: for six elements, differences between mean shifts were 0.32 V off, where 0.25 was allowed and predicting no change gives 0.44. That supports a large change's direction, and not its size. The other quantities are unchecked. Measured with Ti alone, in other stacks: about +0.25 V for 1 nm of its oxide (Maeng et al., Applied Physics Letters 96, 082905, 2010).", "limits": "There is no silicon channel, gate metal or fixed charge, and the layer was put at the interface by hand. The potentials have no explicit long-range electrostatics. PET-MAD's energies favour large dipoles more than r²SCAN's do, so it probably exaggerates differences between layers. The slab's free faces can set its gap. The melt's height is fixed by an assumed volume for each oxide, which the added thickness mostly repeats.", "note": "This is one small glass. Its step scatters from glass to glass by 0.6 to 1.2 V, depending on the layer, so only the mean of many is a prediction. A state's shares are as the DFT code divides it among the atoms, and another division would give other shares.", "zero_of_the_shifts": "The blank only adds HfO₂ to HfO₂, which should shift nothing, yet its vacuum step lies 0.26 ± 0.05 V from that of the stack with no layer, for an unknown cause. So the zero of these shifts is unsure by about that much, and those from the blank were mostly more negative than the measured ones.", "threshold_shift_of_all_cells_V": {"mean": -0.002, "standard_error": 0.066, "cells": 128, "mean_from_the_stack_with_no_layer": 0.263}, "r2SCAN": {"vacuum_step_hafnia_less_silica_eV": -1.117, "slab_gap_eV": 2.729, "highest_filled_state_shares": {"Si": 0.0, "O": 0.94, "Hf": 0.03, "Ti": 0.02, "Ta": 0.0}, "lowest_empty_state_shares": {"Si": 0.02, "O": 0.23, "Hf": 0.0, "Ti": 0.75, "Ta": 0.0}, "threshold_shift_V": -0.667, "largest_force_left_eV_per_angstrom": 0.094, "dopants": {"Ta": {"effective_coordination_number": 5.21, "oxygen_bond_angstrom": 1.952, "share_of_its_oxygens_on_Si": 0.09, "share_of_its_oxygens_on_Hf": 0.73}, "Ti": {"effective_coordination_number": 4.15, "oxygen_bond_angstrom": 1.86, "share_of_its_oxygens_on_Si": 0.64, "share_of_its_oxygens_on_Hf": 0.23}}, "Si_O_Si_bridges": 39, "oxygens_on_one_Si": 18, "O_O_bonds": 0}, "structure_from_the_learned_potentials": {"cell_angstrom": [10.5, 10.5, 29.0], "elements": "Si Si Si O O Si O Si O O O O O Si O Si O Si O O O Si O O Si O O O O O Si Si Si O Si Si O Si O O O O Si O Si O O O O O Si Si O O O Si Si O O O Si O O Si O O O O O O O O O O Hf O Hf Hf Hf O O Hf O O O O O O Hf Hf O Hf Hf O O Hf Hf O O Hf Hf Hf O O O Hf O Hf O Hf Hf O O O O O Hf O O Hf O O O O O O O O O O Hf O O O O O Hf O O Hf O O O Hf O Ti O Ta Ti O O O O O Ti O O O O O O O O O Ti Ti Ta Ti O", "tags": "0111111110000101010111011111001000110011111001111100000000010000100101112111222211211221122121221212212121112212111211221111212112112221212222211111111111111111111111111", "positions_angstrom": [[6.223, 4.49, 6.487], [4.938, 2.189, 11.419], [5.448, 4.504, 9.325], [3.788, 2.748, 12.479], [9.138, 9.483, 11.342], [2.514, 5.36, 9.672], [2.435, 4.786, 11.206], [9.299, 7.867, 11.319], [1.142, 4.924, 8.975], [4.187, 0.811, 5.837], [7.568, 8.087, 5.938], [6.368, 3.982, 8.015], [7.666, 4.291, 5.739], [8.59, 6.904, 15.51], [9.73, 7.758, 7.42], [1.701, 0.84, 13.316], [4.166, 2.169, 8.031], [8.252, 0.202, 11.973], [9.373, 4.705, 7.674], [9.108, 1.554, 12.311], [1.684, 8.689, 11.46], [0.918, 8.605, 12.92], [4.89, 8.663, 6.292], [0.583, 10.167, 13.298], [7.121, 9.559, 14.781], [5.916, 5.95, 9.96], [5.483, 9.909, 14.52], [6.346, 8.958, 10.397], [3.679, 10.112, 8.13], [10.27, 10.38, 7.147], [7.126, 10.1, 9.431], [9.988, 9.17, 8.161], [6.169, 7.696, 6.747], [6.127, 0.39, 8.312], [6.643, 7.398, 9.922], [3.39, 5.875, 15.304], [9.416, 6.224, 5.39], [9.2, 7.764, 5.885], [9.828, 3.338, 10.069], [1.936, 6.196, 15.986], [1.811, 7.997, 14.094], [10.365, 7.341, 10.21], [1.329, 8.044, 10.01], [8.571, 9.499, 8.838], [10.389, 3.931, 8.686], [3.867, 4.792, 8.971], [7.442, 0.677, 10.618], [5.549, 3.4, 10.517], [2.5, 6.988, 9.64], [7.667, 10.37, 16.097], [9.216, 4.729, 6.044], [3.746, 9.859, 6.51], [6.428, 7.874, 8.371], [5.076, 3.48, 5.882], [2.205, 9.547, 5.97], [0.645, 10.102, 5.814], [0.906, 2.618, 6.144], [0.977, 9.071, 8.781], [0.717, 1.18, 5.342], [3.637, 1.705, 15.639], [3.995, 2.358, 6.411], [5.842, 6.102, 6.449], [2.51, 2.918, 6.019], [4.596, 0.791, 8.793], [4.392, 1.053, 10.369], [0.59, 2.769, 7.764], [10.373, 3.712, 5.468], [10.071, 7.665, 12.744], [10.183, 8.895, 5.119], [8.853, 2.941, 15.331], [7.725, 10.144, 13.381], [6.737, 3.391, 17.822], [9.745, 4.658, 22.059], [0.805, 1.123, 17.085], [8.079, 5.017, 18.388], [0.982, 6.037, 20.229], [0.996, 0.523, 22.352], [6.245, 8.431, 23.449], [2.741, 3.184, 23.451], [6.245, 9.905, 22.06], [7.937, 6.07, 16.695], [9.68, 2.273, 19.696], [6.244, 1.932, 21.866], [0.899, 0.824, 20.012], [1.402, 2.081, 14.357], [4.493, 1.888, 23.824], [0.995, 1.893, 23.824], [6.331, 0.859, 18.204], [6.314, 2.252, 19.752], [9.744, 3.186, 23.451], [2.746, 9.908, 22.066], [9.873, 7.557, 19.8], [6.242, 3.183, 23.451], [1.768, 8.047, 17.9], [0.995, 7.141, 23.825], [9.748, 8.436, 23.453], [4.732, 10.055, 18.42], [2.745, 1.935, 21.866], [5.833, 1.508, 12.564], [4.494, 0.521, 22.351], [4.492, 5.769, 22.344], [7.587, 1.966, 16.55], [6.248, 7.181, 21.862], [4.483, 6.071, 20.25], [7.99, 1.888, 23.822], [1.148, 9.957, 18.327], [2.969, 4.949, 13.986], [2.748, 2.056, 19.726], [7.996, 7.138, 23.818], [0.994, 5.774, 22.348], [6.204, 7.368, 19.779], [0.991, 4.335, 23.878], [7.978, 3.349, 20.09], [9.654, 3.681, 18.194], [4.591, 0.818, 20.229], [4.493, 4.329, 23.872], [0.934, 4.759, 18.437], [4.348, 8.518, 19.644], [9.751, 1.937, 21.868], [2.745, 8.433, 23.451], [2.924, 0.511, 18.391], [2.616, 3.21, 17.903], [8.066, 8.624, 20.071], [7.952, 0.703, 20.232], [7.993, 4.33, 23.874], [8.014, 6.121, 20.147], [9.747, 9.908, 22.064], [6.476, 8.833, 18.264], [1.029, 3.339, 19.886], [6.244, 4.655, 22.059], [2.662, 7.297, 19.746], [7.497, 7.968, 14.866], [4.496, 7.136, 23.818], [2.743, 7.185, 21.864], [9.755, 7.187, 21.865], [1.917, 9.536, 15.988], [7.993, 5.77, 22.347], [1.077, 8.673, 20.106], [2.741, 4.657, 22.063], [7.994, 0.519, 22.351], [4.497, 9.578, 23.876], [7.993, 9.58, 23.877], [0.997, 9.583, 23.881], [4.506, 4.792, 18.25], [0.852, 3.924, 16.136], [2.353, 3.868, 12.737], [9.257, 5.677, 14.601], [7.985, 9.992, 18.654], [4.926, 1.244, 14.203], [8.884, 1.204, 18.06], [4.545, 3.27, 19.617], [1.418, 1.755, 11.91], [0.271, 3.957, 12.932], [4.292, 4.956, 16.268], [10.072, 4.085, 14.781], [7.957, 7.087, 10.863], [6.13, 5.926, 18.409], [9.881, 7.842, 15.871], [4.086, 7.307, 14.941], [6.157, 2.005, 15.185], [4.291, 9.332, 16.667], [3.155, 0.15, 13.604], [9.933, 6.183, 18.314], [9.701, 9.194, 18.295], [10.319, 2.657, 11.686], [1.168, 7.84, 16.021], [1.978, 2.267, 16.293], [3.59, 9.094, 15.059], [2.77, 5.73, 18.443]]}, "structure_after_r2SCAN": {"cell_angstrom": [10.5, 10.5, 29.0], "elements": "Si Si Si O O Si O Si O O O O O Si O Si O Si O O O Si O O Si O O O O O Si Si Si O Si Si O Si O O O O Si O Si O O O O O Si Si O O O Si Si O O O Si O O Si O O O O O O O O O O Hf O Hf Hf Hf O O Hf O O O O O O Hf Hf O Hf Hf O O Hf Hf O O Hf Hf Hf O O O Hf O Hf O Hf Hf O O O O O Hf O O Hf O O O O O O O O O O Hf O O O O O Hf O O Hf O O O Hf O Ti O Ta Ti O O O O O Ti O O O O O O O O O Ti Ti Ta Ti O", "tags": "0111111110000101010111011111001000110011111001111100000000010000100101112111222211211221122121221212212121112212111211221111212112112221212222211111111111111111111111111", "positions_angstrom": [[6.223, 4.49, 6.487], [5.019, 2.209, 11.389], [5.472, 4.548, 9.317], [3.916, 2.732, 12.521], [9.226, 9.565, 11.281], [2.542, 5.35, 9.666], [2.53, 4.727, 11.177], [9.342, 7.944, 11.322], [1.152, 4.9, 9.002], [4.187, 0.811, 5.837], [7.568, 8.087, 5.938], [6.368, 3.982, 8.015], [7.666, 4.291, 5.739], [8.653, 7.006, 15.334], [9.73, 7.758, 7.42], [1.858, 0.926, 13.154], [4.166, 2.169, 8.031], [8.324, 0.274, 11.913], [9.373, 4.705, 7.674], [9.194, 1.611, 12.272], [1.734, 8.755, 11.418], [0.98, 8.736, 12.88], [4.89, 8.663, 6.292], [0.692, 10.309, 13.234], [7.196, 9.685, 14.728], [5.975, 5.97, 9.974], [5.574, 10.05, 14.481], [6.356, 8.996, 10.387], [3.679, 10.112, 8.13], [10.27, 10.38, 7.147], [7.139, 10.125, 9.42], [9.988, 9.17, 8.161], [6.169, 7.696, 6.747], [6.127, 0.39, 8.312], [6.672, 7.436, 9.931], [3.505, 6.02, 15.177], [9.416, 6.224, 5.39], [9.2, 7.764, 5.885], [9.78, 3.329, 10.036], [2.064, 6.335, 15.888], [1.898, 8.139, 14.041], [10.397, 7.345, 10.24], [1.352, 8.052, 10.006], [8.571, 9.499, 8.838], [10.389, 3.931, 8.686], [3.902, 4.845, 8.93], [7.503, 0.729, 10.563], [5.569, 3.439, 10.496], [2.51, 6.979, 9.648], [7.786, 10.519, 16.013], [9.216, 4.729, 6.044], [3.746, 9.859, 6.51], [6.428, 7.874, 8.371], [5.076, 3.48, 5.882], [2.205, 9.547, 5.97], [0.645, 10.102, 5.814], [0.906, 2.618, 6.144], [0.977, 9.071, 8.781], [0.717, 1.18, 5.342], [3.736, 1.819, 15.541], [3.995, 2.358, 6.411], [5.842, 6.102, 6.449], [2.51, 2.918, 6.019], [4.596, 0.791, 8.793], [4.425, 1.069, 10.371], [0.59, 2.769, 7.764], [10.373, 3.712, 5.468], [10.126, 7.812, 12.749], [10.183, 8.895, 5.119], [8.912, 3.088, 15.144], [7.814, 10.204, 13.317], [6.861, 3.583, 17.68], [9.881, 4.888, 21.888], [0.908, 1.332, 16.865], [8.23, 5.197, 18.274], [1.121, 6.274, 20.063], [1.132, 0.753, 22.181], [6.381, 8.661, 23.278], [2.877, 3.415, 23.28], [6.381, 10.135, 21.888], [8.095, 6.078, 16.498], [9.833, 2.483, 19.527], [6.38, 2.163, 21.695], [1.009, 1.055, 19.799], [1.664, 2.248, 14.114], [4.629, 2.118, 23.653], [1.131, 2.123, 23.653], [6.447, 1.066, 18.036], [6.446, 2.46, 19.585], [9.88, 3.417, 23.28], [2.882, 10.138, 21.894], [10.028, 7.804, 19.632], [6.378, 3.413, 23.279], [1.82, 8.18, 17.782], [1.131, 7.371, 23.653], [9.884, 8.666, 23.282], [4.855, 10.261, 18.27], [2.881, 2.165, 21.694], [5.984, 1.557, 12.484], [4.63, 0.751, 22.179], [4.628, 6.0, 22.173], [7.685, 2.155, 16.409], [6.384, 7.411, 21.691], [4.641, 6.291, 20.079], [8.126, 2.118, 23.651], [1.293, 10.157, 18.109], [3.074, 5.041, 13.897], [2.868, 2.273, 19.556], [8.132, 7.368, 23.646], [1.13, 6.004, 22.177], [6.356, 7.595, 19.619], [1.127, 4.565, 23.706], [8.113, 3.569, 19.912], [9.84, 3.894, 18.044], [4.723, 1.039, 20.057], [4.629, 4.559, 23.701], [1.084, 4.998, 18.334], [4.483, 8.746, 19.506], [9.887, 2.167, 21.696], [2.881, 8.664, 23.28], [3.046, 0.719, 18.226], [2.669, 3.422, 17.734], [8.212, 8.853, 19.897], [8.078, 0.924, 20.055], [8.129, 4.561, 23.702], [8.147, 6.35, 19.999], [9.883, 10.138, 21.893], [6.599, 9.048, 18.111], [1.181, 3.576, 19.774], [6.38, 4.885, 21.888], [2.81, 7.527, 19.59], [7.522, 8.088, 14.82], [4.632, 7.366, 23.646], [2.879, 7.415, 21.693], [9.891, 7.417, 21.694], [1.966, 9.679, 15.917], [8.129, 6.0, 22.175], [1.232, 8.924, 19.945], [2.877, 4.887, 21.891], [8.13, 0.75, 22.18], [4.633, 9.808, 23.705], [8.129, 9.81, 23.705], [1.133, 9.813, 23.71], [4.68, 5.026, 18.118], [0.929, 4.081, 15.829], [2.444, 3.86, 12.75], [9.234, 5.847, 14.303], [8.123, 10.205, 18.466], [5.012, 1.379, 14.112], [9.009, 1.433, 17.894], [4.661, 3.477, 19.431], [1.533, 1.791, 11.732], [0.343, 4.012, 12.813], [4.435, 5.131, 16.134], [10.075, 4.278, 14.586], [7.986, 7.169, 10.888], [6.298, 6.163, 18.245], [9.949, 7.923, 15.719], [4.187, 7.439, 14.765], [6.24, 2.157, 15.076], [4.336, 9.402, 16.591], [3.277, 0.192, 13.482], [10.048, 6.399, 18.175], [9.842, 9.415, 18.108], [10.411, 2.679, 11.609], [1.236, 7.955, 15.934], [2.081, 2.485, 16.122], [3.668, 9.214, 14.963], [2.932, 5.937, 18.312]]}, "run_times": ["melt and quench of 2 cells with the learned potential PET-MAD, 64 runs (169 atoms): 2,321 to 8,262 s each on 4 vCPUs (AMD EPYC, Intel Xeon).", "r²SCAN relaxation, 128 runs (169 atoms): 108 to 1,834 s each on 16 vCPUs (AMD EPYC, Intel Xeon).", "HSE06 single point, 4 runs (169 atoms): 456 to 996 s each on 16 vCPUs (AMD EPYC, Intel Xeon)."]}